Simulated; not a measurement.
{"formula": "CuAsO3", "space_group": "R-3", "property": "surface energy and work function", "of": {"face": "(2 -1 -1 9)", "termination": "CuAsO2 (out of Cu2As2O5), with O at 0.21 Å beneath it as cut"}, "method": {"name": "r²SCAN on a slab", "program": "dft", "known_error": "In our r²SCAN tests, work functions were 0.2 eV too low on average and up to 0.7 (37 faces of 16 crystals), and five elements' mean surface energies within 21% of measurement; compounds' are untested."}, "notes": ["The surface stress is rough: in our test on one face of a metal, it went from 0.8 to 1.9 N/m with the mesh and the thickness.", "The cut isn't flat, but goes round some atoms.", "The cut breaks 7.8 As–O (1.86 to 1.88 Å) and 2.6 Cu–O (2.01 Å) bonds per nm², besides 18.3 Cu–O (2.64 Å) contacts, for the two new faces together.", "The slab is bare and stoichiometric. A learned potential (PET-OMat) chose its cut and starting positions, from which r²SCAN relaxed it, with its middle held. A reconstruction may have been missed, and no other thickness was tried.", "The remaining notes are on the crystal's structure and ground state.", "r²SCAN binds monovalent Cu in oxides too weakly against divalent Cu and the metal, by about 0.1 eV for each Cu atom in our test against measurement. So it makes Cu₂O unstable against CuO and Cu, though the real one is stable.", "r²SCAN puts Cu's and Ag's filled d levels too high, so such a compound's gap is typically 0.8 to 1.5 eV too narrow, and can close."], "caution": "Some of these results are doubtful; see the notes after them.", "values": {"surface_energy_J_per_m2": 0.31, "work_function_eV": 5.68, "tensile_surface_stress_averaged_over_directions_N_per_m": 0.2, "outer_atoms_move_out_from_slab_middle_A": {"Cu": -0.07, "O": {"least": -0.08, "greatest": 0.31}, "As": -0.16}}, "structure": {"cell": {"a": 4.955, "c": 14.847}, "sites": [["Cu", "6c", 0, 0, 0.1187], ["As", "6c", 0, 0, 0.3359], ["O", "18f", 0.0039, 0.3807, 0.93]], "relaxed_in": "r²SCAN", "starting_structure": "a calculated one from the Open Quantum Materials Database", "slab": {"atoms": 80, "thickness_A": 11.0, "surface_cell": {"a": 8.58, "b": 9.04, "gamma": 99.1}}}, "ground_state": {"method": "r²SCAN", "program": "dft", "energy_above_hull_meV_per_atom": 141, "magnetic_order": "none"}, "notes_on_the_results": {"notes": ["Relaxing forms new Cu–O bonds of 1.96 Å in place of severed ones.", "The atoms of so soft a crystal can stay where the learned potential left them, with forces under the limit, so the outer atoms' moves are unsure.", "Another cut of this face gives 0.22 J/m².", "The remaining notes are on the crystal's structure and ground state.", "Learned potentials relaxed some other structures of this formula and put them higher, and DFT didn't calculate them, so one may still be lower."]}, "run_times": {"this_property": ["The learned potential PET-OMat, first guess at the structure, which DFT may not use (10 atoms): 8 s on 4 vCPUs (Intel Xeon).", "The learned potential PET-OMat, screening and relaxations of candidate slabs, 3 runs (at most 112 atoms): from 1.9 min (1 face) to 11 min (14 faces) on 16 vCPUs, summing to 16 min.", "r²SCAN relaxation in a fixed cell, 5 runs (cell with vacuum): from 19 s (30 atoms, 64 k-points, 6 steps) to 4.6 min (80 atoms, 20 k-points, 13 steps) on 16 vCPUs (AMD EPYC), summing to 11 min.", "r²SCAN single point, 8 runs: from 14 s (30 atoms, 121 k-points, cell with vacuum) to 2.6 min (80 atoms, 42 k-points, cell with vacuum) on 16 vCPUs (AMD EPYC), summing to 9.6 min.", "Together these used 9.8 vCPU-hours.", "These runs were for 5 cuts of its faces together."]}}